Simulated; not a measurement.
{"formula": "Cu3SbSe4", "space_group": "I-42m", "property": "relaxed structure and ground state", "method": {"name": "vdW-DF-cx", "program": "VASP 6.6.1", "in_general": "The crystal is relaxed with density functional theory in VASP, a plane-wave PAW code, using vdW-DF-cx, a nonlocal van der Waals functional, with spin. DFT starts from a learned potential's guess (PET-MAD or PET-OMat) where that lies near the starting structure, and from the starting structure too where the guess goes far. A few collinear magnetic orders are tried wherever a moment survives, and the relaxation keeps the starting symmetry unless such an order lowers it. All this is at 0 K, for perfectly ordered crystals, without zero-point energy, spin–orbit coupling or a Hubbard U. VASP gives the energies, forces and stresses, and our own optimiser moves the atoms and the cell, with the stress corrected for the finite cutoff."}, "values": {"volume_Å3_per_atom": 22.52, "density_g_per_cm3": 5.79, "formation_energy_eV_per_atom": -0.127, "band_gap_eV": 0.0, "magnetic_order": "none"}, "structure": {"cell": {"a": 5.659, "c": 11.249}, "sites": [["Cu", "2a", 0, 0, 0], ["Cu", "4d", 0, 0.5, 0.25], ["Sb", "2b", 0, 0, 0.5], ["Se", "8i", 0.2303, 0.2303, 0.1352]], "relaxed_in": "vdW-DF-cx", "starting_structure": "a measured one from the Crystallography Open Database", "before_relaxation": {"space_group": "I-42m", "cell": {"a": 5.661, "c": 11.28}, "sites": [["Cu", "2a", 0, 0, 0], ["Cu", "4d", 0, 0.5, 0.25], ["Sb", "2b", 0, 0, 0.5], ["Se", "8i", 0.2421, 0.2421, 0.1313]]}}, "measured": ["Measured at an unlisted temperature: a = 5.661 Å and c = 11.280 Å (Zeitschrift für Kristallographie 209, 685, 1994; COD 8104120). The relaxed volume is 0.3% smaller. In the measured cell, the relaxed fractional coordinates put every atom within 0.11 Å of its measured place."], "notes_on_the_results": {"notes": ["Relaxed Cu₃SbSe₄: space group I-42m, 8 atoms in the primitive cell, 22.52 Å³ per atom, 5.79 g/cm³", "Neighbours: Cu1 has 4 Se at 2.39 Å [CuSe₄ tetrahedron, angles 101 to 114°]. Cu2 has 4 Se at 2.39 Å [CuSe₄ tetrahedron, angles 107 to 114°]. Sb has 4 Se at 2.64 Å [SbSe₄ tetrahedron]. Se has 3 Cu at 2.39 Å and 1 Sb at 2.64 Å. The shortest Cu–Cu distance is 3.99 Å and Cu–Sb 3.99 Å.", "Formation energy: −0.127 eV per atom, from fcc Cu (space group Fm-3m), rhombohedral Sb (space group R-3m) and trigonal Se (space group P3_121).", "Magnetism: no moments. No lower state came from starting with parallel spins.", "Band gap (vdW-DF-cx): none, so it is a metal. The density of states at the Fermi level, averaged over about 0.1 eV, is 0.34 per eV per atom."]}, "run_times": {"this_calculation": ["VASP, vdW-DF-cx single point, 4 runs (8 atoms): from 37 s (147 k-points, light settings) to 64 s (245 k-points) on 16 vCPUs, summing to 3.3 min.", "The learned potential PET-OMat, finite-difference Hessian to precondition DFT's relaxation (8 atoms): 8 s on 4 vCPUs (Intel Xeon).", "VASP, vdW-DF-cx relaxation (8 atoms, 147 k-points, 3 steps): 2.3 min on 16 vCPUs (AMD EPYC).", "VASP, vdW-DF-cx single point with band energies (8 atoms, 245 k-points, bands at 70 k-points): 85 s on 16 vCPUs (Intel Xeon).", "Together these used 1.9 vCPU-hours."]}}